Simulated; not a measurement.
{"formula": "Mo3Sb7", "space_group": "Im-3m", "property": "relaxed structure and ground state", "method": {"name": "r²SCAN+D3", "program": "dft", "in_general": "The crystal is relaxed with density functional theory in a plane-wave PAW code, using r²SCAN+D3, with spin. That is r²SCAN, a meta-GGA functional, with the D3(BJ) correction for dispersion forces. DFT starts from a learned potential's guess (PET-MAD or PET-OMat) where that lies near the starting structure, and from the starting structure too where the guess goes far. A few collinear magnetic orders are tried wherever a moment survives, and the relaxation keeps the starting symmetry unless such an order lowers it. All this is at 0 K, for perfectly ordered crystals, without zero-point energy, spin–orbit coupling or a Hubbard U. D3 adds an attraction between pairs of atoms, whose strength goes by their elements and their numbers of neighbours. It is used with Becke–Johnson damping and without its three-body term. D4 has one, but its pair terms differ too, since they depend on charges and have other fitted numbers. In the binding between layers, chains or molecules, that difference outweighed the triples in about half of 38 crystals that we compared. For some elements the pairs' strength can change abruptly with the number of neighbours, which put steps of up to 75 meV per atom in the energies of their measured crystals as we scaled the cells. Such steps turned up with Cr, Mn, Fe, Co, Ni, Ge, Mo, Tc, Ru, Pd, In, Sn, W, Re, Tl and Pb, though seldom with some of them."}, "notes": ["The dispersion term of r²SCAN+D3 can change abruptly with an atom's number of neighbours. As we scaled measured crystals' cells, this put steps of up to 13 meV per atom in the energies of some with Mo. We didn't check this crystal or its elements' references for such a step. One could make its cell and energy wrong."], "values": {"volume_Å3_per_atom": 21.86, "density_g_per_cm3": 8.66, "formation_energy_eV_per_atom": -0.03, "band_gap_eV": 0.0, "magnetic_order": "none"}, "structure": {"cell": {"a": 9.563}, "sites": [["Mo", "12e", 0.342, 0, 0], ["Sb", "12d", 0.25, 0, 0.5], ["Sb", "16f", 0.161, 0.161, 0.161]], "relaxed_in": "r²SCAN+D3", "starting_structure": "a calculated one from the Alexandria database", "before_relaxation": {"space_group": "Im-3m", "cell": {"a": 9.648}, "sites": [["Mo", "12e", 0.3409, 0, 0], ["Sb", "12d", 0.25, 0, 0.5], ["Sb", "16f", 0.1603, 0.1603, 0.1603]]}}, "notes_on_the_results": {"notes": ["Relaxed Mo₃Sb₇: space group Im-3m, 20 atoms in the primitive cell, 21.86 Å³ per atom, 8.66 g/cm³", "Neighbours: Mo has 8 Sb (4 at 2.78 and 4 at 2.83 Å) and 1 Mo at 3.02 Å. Sb1 has 4 Mo at 2.83 Å and 4 Sb at 3.38 Å. Sb2 has 3 Mo at 2.78 Å and 4 Sb (1 at 2.95 and 3 at 3.08 Å).", "Formation energy: −0.030 eV per atom, from bcc Mo (space group Im-3m) and rhombohedral Sb (space group R-3m).", "Magnetism: no moments. No lower state came from starting with parallel or opposed spins.", "Band gap (r²SCAN+D3): none, so it is a metal. The density of states at the Fermi level, averaged over about 0.1 eV, is 0.90 per eV per atom."]}, "run_times": {"this_calculation": ["The learned potential PET-MAD, first guess at the structure, which DFT may not use (20 atoms): 14 s on 4 vCPUs (AMD EPYC).", "r²SCAN+D3 single point, 4 runs (20 atoms): from 7 s (5×5×5 k-mesh, light settings) to 12 s (6×6×6 k-mesh) on 4 vCPUs (AMD EPYC), summing to 39 s.", "r²SCAN+D3 single point, 8 runs (spin-polarised, light settings): from 8 s (20 atoms, 5×5×5 k-mesh) to 64 s (40 atoms, 54 k-points) on 16 vCPUs, summing to 4.9 min.", "r²SCAN+D3 relaxation (20 atoms, 5×5×5 k-mesh, 6 steps): 13 s on 16 vCPUs (AMD EPYC).", "r²SCAN+D3 single point with band energies (20 atoms, 5×5×5 k-mesh, bands at 29 k-points): 10 s on 16 vCPUs (AMD EPYC).", "s-dftd3, D3 dispersion energies at several volumes (20 atoms): 2 s on 4 vCPUs (AMD EPYC).", "Together these used 88 vCPU-minutes."]}}